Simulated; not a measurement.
{"title": "HF breaking the Si–Si back bond of (*Si)₃Si(NH₂), on Si(111), with one H on each top Si atom", "sort": "cleavage of a back bond", "process": "chemical etching, by neutral molecules or atoms in a vacuum, with no ions, light or solvent", "equation": "(*Si)₃Si(NH₂) + HF(g) → (*Si)₂SiF(NH₂) + *SiH", "notation": "A star marks an atom that is bound to the rest of the solid, a dot a dangling bond, and (g) one molecule or atom in the gas.", "surface": "Si(111), with one H on each top Si atom. On the reacting Si atom, NH₂ took the place of H.", "molecules": ["HF, hydrogen fluoride"], "series": [{"series": "A molecule breaks one of a surface atom's bonds (the proton's relay: none; the surface: Si(111), with one H on each top Si atom; the site: 1; the bond: to *Si (a back bond); the atom's end groups: (NH₂); the atom's bonds to the solid: 3)", "what_changes": "the etchant", "here": "HF"}, {"series": "A molecule breaks one of a surface atom's bonds (the etchant: HF; the proton's relay: none; the surface: Si(111), with one H on each top Si atom; the site: 1; the bond: to *Si (a back bond); the atom's bonds to the solid: 3)", "what_changes": "the atom's end groups", "here": "(NH₂)"}, {"series": "A molecule breaks one of a surface atom's bonds (the etchant: HF; the proton's relay: none; the atom's end groups: (NH₂); the atom's bonds to the solid: 3; the kind of bond: one to the solid)", "what_changes": "the surface and its site, and where an atom has unlike bonds the one that breaks", "here": "Si(111), with one H on each top Si atom; site 1; (*Si)₃Si(NH₂); bond to *Si (a back bond)"}], "method": {"slab": "The slab was cut from the bulk crystal, with 3 bilayers and an H-capped back. The lowest bilayer and its H are held. For this record DFT relaxed all but the 27 held atoms of the slab's 74 (Si₅₄NH₁₉), in a periodic cell of 11.53 by 11.53 Å at 120° (1.15 nm²) that is 25 Å high. The cell's sides and the held atoms' places were set beforehand, with our DFT code, another plane-wave PAW code.", "dft": "Plane-wave PAW DFT in VASP 6.6.1, with a cutoff of 500 eV, a 2×2 mesh of k-points shifted from Γ by 0.5 and 0.5 of a step, Gaussian smearing of 0.01 eV and a dipole correction. Each gas is one molecule in a box, at the same cutoff. The PAW datasets are VASP's F_GW_new, H_GW, N_GW_new and Si, whose projectors are applied in real space on slabs. Structures were converged on r²SCAN+rVV10's own forces, to 0.03 eV/Å unless a doubt says otherwise, by our optimiser, in which a learned potential only chooses the next point. A few later relaxations took BFGS steps instead. Each energy is then a single point from a fresh start, with its total moment held at a whole number. Where a closed shell on a slab had orbitals that polarise easily, or a narrow gap, a start with opposed moments was tried too, and a triplet if that won, if the gap was narrow or, in r²SCAN+rVV10, if one atom had filled and empty levels close together. A molecule with a small gap was tried at other total moments. Other methods began from r²SCAN+rVV10's moments, and on a slab kept an open shell's total. The lowest state is given, and that search can miss a lower one. The values in HSE06-D3(BJ), rev-vdW-DF2 and RPBE are such single points on r²SCAN+rVV10's structures, and not those methods' own minima or saddles. RPBE has no dispersion term, so can put a state that dispersion binds, as it does a large adsorbed molecule, far too high. Short launches in RPBE start each run, seed its spins, and print the charges of r²SCAN+rVV10's orbitals, which they then hold still. Their energies and forces, of which VASP can warn, aren't used. HSE06's exact exchange is on VASP's coarser grid (PRECFOCK = Fast), which by an estimate puts about 1% of such cases off by 0.02 to 0.05 eV, or over 10% of a small value.", "search": "Paths were searched with the potential PET-MAD (PET-MAD-S 1.6, learned from r²SCAN without spin), with D3(BJ) added. From 3 choices of reacting atoms it relaxed 112 poses with the bonds half made, tried to climb from 16 of them to saddles, and drove the bonds from 10 other starts, and found 25 paths, repeats included. 4 of the lowest paths were then tried in DFT. The record gives one that runs downhill from the gas if there is one, and otherwise the lowest, preferring those without side reactions. Each saddle has a negative curvature in DFT, and was followed down on both sides. A lower path, or another reaction altogether, may exist. Any barrier between the gas and the path's start wasn't searched for in DFT. Beside those counts, a second search from 36 new starts, with another learned potential, offered DFT one further path. The lowest product was also sought by a second search, from new starts. Adsorbed forms were then sought again, by 114 relaxations on PET-MAD, this time also keeping those in which a proton passes to a base. Some began on the nearby NH₂ groups, which was only tried for hydrogen halides. DFT relaxed none of the new forms.", "clusters": "A value “on a cluster” is the slab's in HSE06-D3(BJ), plus the named method's less HSE06-D3(BJ)'s on H18FNSi7, which is cut from each structure around the reacting atoms, with H on its 13 cut bonds. A gas is its own cluster. Those runs are PySCF's, all-electron and scalar-relativistic (X2C), with density fitting and no counterpoise correction. The functionals are in x2c-TZVPPall with added diffuse functions, and the VV10 and rVV10 terms are evaluated on densities that were converged without them. CCSD(T) is on restricted Hartree–Fock orbitals in x2c-TZVPPall, with a frozen core, and without the empty natural orbitals that MP2 and HSE06 hardly fill. MP2 adds those orbitals and the step to x2c-QZVPPall with diffuse functions, without extrapolating. Whatever the cluster leaves out, such as most of a molecule's binding by dispersion, stays the hybrid's. As a test of the cut, the change from r²SCAN+rVV10 to HSE06-D3(BJ) in the barrier differs by 0.00 eV between cluster and slab, or 0% of that value. In six steps of deposition, ωB97M-V's values on a cluster lay a mean 0.07 eV (6%) from its values on the whole slab in our DFT code, mostly binding more, and 0.19 eV (25%) for one adsorption.", "zero_point_terms": "They are harmonic, from the vibrations of 14 atoms at and around the reacting bonds, with all the others held. DFT's are from central differences of 0.03 Å, which soften the turning of an X–H, so that a free H₂'s or HF's reads up to about 200i cm⁻¹. "}, "known_errors": ["Where 17 saddles from the same search were set against experiments, mostly for small molecules on silicon and metals, r²SCAN+rVV10's energy from the gas was off by 0.38 eV on average (70% of their mean size), and too low in 16. Against seven measured activation energies of eliminations from silanes, halodisilanes and germanes in the gas, r²SCAN+rVV10 with zero-point terms was off by 0.18 eV on average (8%), and missed our mark on the changes between like reactions (0.28 eV off, or about 100% of their mean size). On those molecules ωB97M-V (7%) and CCSD(T) (5%) met our marks. The highest step of one atom's removal didn't predict the measured activation energies of eight whole etches of Si and SiO₂, and missed our mark. Three of those, all by halogens or their atoms, had a stage for which no path to a stable product was found, and the other five were off by 0.8 eV on average (about 80%). These checks, and any counts of repeated searches, are from calculations in our DFT code, another code. The quickest 26 of 28 steps that were searched afresh in both codes had the same sort of outcome, though in one a search found only a part of the path. Their r²SCAN+rVV10 barriers and other energies differed by a mean 0.018 eV (under 2%), and by at most 0.05 eV but for two reaction energies (0.13 and 0.28 eV), whose searches probably found different products. The other 2 weren't compared.", "In a random 44 steps with a whole barrier, a harder search from another seed moved that by a mean 0.04 eV (3%), and lowered no highest saddle by over 0.05 eV, but in two it found only a barrier 0.3 or 0.5 eV (5 or 48%) higher. Of eight with a partial or stray path, it lowered one by 1.05 eV (75% of those barriers' mean). Of 11 with no barrier, it gave a saddle in one. ", "Energies are electronic ones, extrapolated to no smearing, with no zero-point, thermal or entropy terms and no spin–orbit coupling. They hold for this slab and coverage, and the slab's size wasn't varied for this case.", "A lower adsorbed form may still lie nearby. "], "reacting_bonds": {"mechanism_searched": "The reacting Si atom gains F, and the Si atom from which it parts gains H.", "site_and_mechanism": "directly", "bonds_to_form": ["Si46–F75", "Si43–H76"], "bonds_to_break": ["F75–H76", "Si46–Si43"]}, "outcome": "One saddle was found on the path.", "values": [{"quantity": "barrier", "definition": "The energy of the saddle less that of the adsorbed complex. The path itself starts 0.28 eV above the latter, and no barrier between those two was calculated.", "eV": {"r²SCAN+rVV10": 1.94, "CCSD(T) on a cluster": 2.28, "HSE06-D3(BJ)": 2.18, "rev-vdW-DF2": 1.89, "RPBE": 2.13, "ωB97M-V on a cluster": 2.14}, "agreement": "The slab's 3 methods with dispersion span 0.29 eV, or 15% of r²SCAN+rVV10's value.", "zero_point_term_to_add_eV": {"r²SCAN+rVV10": -0.15}}, {"quantity": "saddle's energy from the gas", "definition": "The energy of the saddle less that of the reactants apart. It's negative where the saddle lies below the gas's level.", "eV": {"r²SCAN+rVV10": 1.4, "CCSD(T) on a cluster": 1.84, "HSE06-D3(BJ)": 1.66, "rev-vdW-DF2": 1.37, "RPBE": 1.82, "ωB97M-V on a cluster": 1.68}, "agreement": "The slab's 3 methods with dispersion agree on the sign, and span 0.29 eV, or 21% of r²SCAN+rVV10's value. RPBE, without dispersion, has the same sign as r²SCAN+rVV10.", "zero_point_term_to_add_eV": {"r²SCAN+rVV10": -0.05}}, {"quantity": "reverse barrier", "definition": "The energy of the saddle less that of the path's end.", "eV": {"r²SCAN+rVV10": 1.82, "CCSD(T) on a cluster": 2.16, "HSE06-D3(BJ)": 1.87, "rev-vdW-DF2": 1.67, "RPBE": 1.69, "ωB97M-V on a cluster": 2.12}, "agreement": "The slab's 3 methods with dispersion span 0.20 eV, or 11% of r²SCAN+rVV10's value.", "zero_point_term_to_add_eV": {"r²SCAN+rVV10": -0.09}}, {"quantity": "adsorption energy", "definition": "The energy of the adsorbed complex less that of the reactants apart. It's negative where the gas binds, before it reacts. Only places near the reacting sites were searched.", "eV": {"r²SCAN+rVV10": -0.54, "CCSD(T) on a cluster": -0.44, "HSE06-D3(BJ)": -0.52, "rev-vdW-DF2": -0.52, "RPBE": -0.3, "ωB97M-V on a cluster": -0.47}, "agreement": "The slab's 3 methods with dispersion agree on the sign, and span 0.02 eV, or 4% of r²SCAN+rVV10's value. RPBE, without dispersion, has the same sign as r²SCAN+rVV10.", "zero_point_term_to_add_eV": {"r²SCAN+rVV10": 0.1}}, {"quantity": "reaction energy", "definition": "The energy of the path's end less that of the reactants apart. It's negative where the step releases energy. The product is the minimum in which this path ends, and may not be the lowest.", "eV": {"r²SCAN+rVV10": -0.42, "CCSD(T) on a cluster": -0.32, "HSE06-D3(BJ)": -0.21, "rev-vdW-DF2": -0.31, "RPBE": 0.13, "ωB97M-V on a cluster": -0.44}, "agreement": "The slab's 3 methods with dispersion agree on the sign, and span 0.21 eV, or 50% of r²SCAN+rVV10's value. RPBE, without dispersion, has the opposite sign to r²SCAN+rVV10.", "zero_point_term_to_add_eV": {"r²SCAN+rVV10": 0.04}}, {"quantity": "reaction energy to the lowest product found", "definition": "The same equation's energy, to the lowest product found, which was built from another form of it by exchanging the places of unlike groups on one or two atoms, and relaxed by DFT. No path to that product was calculated. This case's series take this value. Its route or site: directly. In it Si43 is bonded to H76, Si28, Si52 and Si47; Si46 is bonded to F75, N72, Si37 and Si45; F75 is bonded to Si46; H76 is bonded to Si43.", "eV": {"r²SCAN+rVV10": -0.56, "HSE06-D3(BJ)": -0.34, "rev-vdW-DF2": -0.42, "RPBE": 0.05}, "agreement": "The slab's 3 methods with dispersion agree on the sign, and span 0.22 eV, or 39% of r²SCAN+rVV10's value. RPBE, without dispersion, has the opposite sign to r²SCAN+rVV10."}], "rate_constants": {"about": "log₁₀ of rates in s⁻¹ over one saddle at one site, by harmonic transition-state theory. Each takes its method's energies, and r²SCAN+rVV10's quantum vibrations of the atoms that the zero-point terms cover, with those under 50 cm⁻¹ raised to that. The spread is that of the methods with dispersion. It isn't the whole error, since tunnelling, other paths, anharmonic motion and the other atoms' entropy are left out. None is given where a barrier is too low for the theory, or from a molecule that the method binds by under 3kT. They haven't been checked against measurements, and aren't rates of growth or etching.", "tables": [{"of": "From the gas over the saddle. It's for a free site and an ideal gas at 1 Torr, and holds while adsorbed molecules mostly desorb again. None is given where they would mostly fill the site.", "rates": [{"celsius": 25, "log10_per_second": {"r²SCAN+rVV10": -20.0, "CCSD(T) on a cluster": -27.5, "HSE06-D3(BJ)": -24.5, "rev-vdW-DF2": -19.5, "RPBE": -27.3, "ωB97M-V on a cluster": -24.7}, "spread_in_decades": 8.0}, {"celsius": 250, "log10_per_second": {"r²SCAN+rVV10": -10.4, "CCSD(T) on a cluster": -14.7, "HSE06-D3(BJ)": -13.0, "rev-vdW-DF2": -10.1, "RPBE": -14.5, "ωB97M-V on a cluster": -13.1}, "spread_in_decades": 4.6}, {"celsius": 600, "log10_per_second": {"r²SCAN+rVV10": -5.2, "CCSD(T) on a cluster": -7.7, "HSE06-D3(BJ)": -6.7, "rev-vdW-DF2": -5.0, "RPBE": -7.6, "ωB97M-V on a cluster": -6.8}, "spread_in_decades": 2.7}]}, {"of": "From the adsorbed complex over the saddle. The molecule can desorb instead, so this doesn't rank gases by how readily they react.", "rates": [{"celsius": 25, "log10_per_second": {"r²SCAN+rVV10": -18.3, "CCSD(T) on a cluster": -24.1, "HSE06-D3(BJ)": -22.5, "rev-vdW-DF2": -17.5, "RPBE": -21.5, "ωB97M-V on a cluster": -21.8}, "spread_in_decades": 6.6}, {"celsius": 250, "log10_per_second": {"r²SCAN+rVV10": -5.2, "CCSD(T) on a cluster": -8.5, "HSE06-D3(BJ)": -7.6, "rev-vdW-DF2": -4.8, "RPBE": -7.0, "ωB97M-V on a cluster": -7.2}, "spread_in_decades": 3.7}, {"celsius": 600, "log10_per_second": {"r²SCAN+rVV10": 1.9, "CCSD(T) on a cluster": -0.1, "HSE06-D3(BJ)": 0.4, "rev-vdW-DF2": 2.1, "RPBE": null, "ωB97M-V on a cluster": 0.7}, "spread_in_decades": 2.2}]}, {"of": "Backwards from the path's end over the saddle.", "rates": [{"celsius": 25, "log10_per_second": {"r²SCAN+rVV10": -16.6, "CCSD(T) on a cluster": -22.4, "HSE06-D3(BJ)": -17.5, "rev-vdW-DF2": -14.1, "RPBE": -14.4, "ωB97M-V on a cluster": -21.7}, "spread_in_decades": 8.3}, {"celsius": 250, "log10_per_second": {"r²SCAN+rVV10": -3.9, "CCSD(T) on a cluster": -7.2, "HSE06-D3(BJ)": -4.4, "rev-vdW-DF2": -2.5, "RPBE": -2.7, "ωB97M-V on a cluster": -6.8}, "spread_in_decades": 4.7}, {"celsius": 600, "log10_per_second": {"r²SCAN+rVV10": 2.9, "CCSD(T) on a cluster": 1.0, "HSE06-D3(BJ)": 2.6, "rev-vdW-DF2": 3.8, "RPBE": 3.7, "ωB97M-V on a cluster": 1.2}, "spread_in_decades": 2.8}]}]}, "states": {"about": "All of these are r²SCAN+rVV10's, unless a key names another method. An atom's number is its place in the cell, and a bonded neighbour is any atom within about 1.3 times the sum of the covalent radii, which at a saddle can be a mere contact. Energies count from the surface before the step, with any arriving gas far away. An imaginary wavenumber is from DFT's curvature along a direction that the optimiser's model gave, so its size is roughly a lower limit. Stiff vibrations are the harmonic ones above 1300 cm⁻¹, of the atoms around the reacting bonds alone. A slab's gap and edges are those of the whole thin slab at its k-points, surface states and underside included, so they aren't the material's own. Those points omit Γ, so they can overstate even the slab's gap, and serve only to compare states. Where a molecule has no bound empty level, its LUMO is a state of its box. The dipole is the whole cell's, and is positive where its positive end is on top. Bader's charges are left out where their basins were doubtful, and on a slab with covalent bonds between like atoms, where their signs can mislead. Hirshfeld's are on another scale, and are usually several times smaller. ", "in_order": [{"state": "the surface before the step", "is": "a minimum", "lengths_Å": {"Si46–Si43": 2.36}, "stiff_vibrations_per_cm": [1563, 2133, 2137, 3514, 3602], "bonded_neighbours_Å": {"Si43": "Si47 2.35, Si52 2.35, Si28 2.35, Si46 2.36", "Si46": "N72 1.73, Si37 2.35, Si45 2.35, Si43 2.36"}, "hirshfeld_charges_e": {"Si43": -0.01, "Si46": 0.14}, "gap_eV": {"r²SCAN+rVV10": 1.43, "HSE06-D3(BJ)": 1.85}, "band_edges_from_the_vacuum_eV": {"r²SCAN+rVV10": {"highest_filled": -4.8, "lowest_empty": -3.37}, "HSE06-D3(BJ)": {"highest_filled": -5.04, "lowest_empty": -3.19}}, "dipole_e_Å": 0.16}, {"state": "the arriving gas", "is": "a molecule of HF", "lengths_Å": {"F75–H76": 0.92}, "stiff_vibrations_per_cm": [4055], "bonded_neighbours_Å": {"F75": "H76 0.92", "H76": "F75 0.92"}, "hirshfeld_charges_e": {"F75": -0.22, "H76": 0.22}, "homo_lumo_gap_eV": {"r²SCAN+rVV10": 9.72, "HSE06-D3(BJ)": 10.73}}, {"state": "the adsorbed complex", "is": "a minimum off the path, the lowest that was found with the gas whole, which may lie at another site", "energy_eV": -0.54, "lengths_Å": {"F75–H76": 0.97, "H76–N72": 1.62, "F75–N72": 2.6}, "stiff_vibrations_per_cm": [1564, 2135, 2186, 2977, 3445, 3522], "bonded_neighbours_Å": {"N72": "H73 1.02, H74 1.02, Si46 1.78", "F75": "H76 0.97", "H76": "F75 0.97"}, "hirshfeld_charges_e": {"N72": -0.23, "F75": -0.26, "H76": 0.1}, "gap_eV": {"r²SCAN+rVV10": 1.42, "HSE06-D3(BJ)": 1.85}, "dipole_e_Å": -0.14}, {"state": "the path's start", "is": "a minimum", "energy_eV": -0.26, "lengths_Å": {"Si46–F75": 3.98, "Si43–H76": 3.86, "F75–H76": 0.94, "Si46–Si43": 2.37}}, {"state": "the saddle", "is": "a saddle", "energy_eV": 1.4, "lengths_Å": {"Si46–F75": 2.03, "Si43–H76": 1.68, "F75–H76": 1.31, "Si46–Si43": 2.69}, "angles_deg": {"H76–F75–Si46": 61, "Si43–Si46–F75": 78, "F75–H76–Si43": 178, "Si46–Si43–H76": 41}, "imaginary_wavenumber_per_cm": 830, "stiff_vibrations_per_cm": [1556, 2155, 2169, 3558, 3663], "bonded_neighbours_Å": {"Si43": "H76 1.68, Si52 2.33, Si28 2.37, Si47 2.38, Si46 2.69", "Si46": "N72 1.70, H76 1.80, F75 2.03, Si37 2.36, Si45 2.39, Si43 2.69", "F75": "Si46 2.03", "H76": "Si43 1.68, Si46 1.80"}, "hirshfeld_charges_e": {"Si43": 0.03, "Si46": 0.21, "F75": -0.18, "H76": 0.01}, "gap_eV": {"r²SCAN+rVV10": 1.42, "HSE06-D3(BJ)": 1.84}, "dipole_e_Å": 0.04}, {"state": "the path's end", "is": "a minimum", "energy_eV": -0.42, "lengths_Å": {"Si46–F75": 1.62, "Si43–H76": 1.49, "F75–H76": 2.31, "Si46–Si43": 3.36}, "stiff_vibrations_per_cm": [1561, 2108, 2159, 2163, 3538, 3640], "bonded_neighbours_Å": {"Si43": "H76 1.49, Si28 2.30, Si52 2.33, Si47 2.33", "Si46": "F75 1.62, N72 1.71, Si45 2.38, Si37 2.38", "F75": "Si46 1.62", "H76": "Si43 1.49"}, "hirshfeld_charges_e": {"Si43": 0.06, "Si46": 0.29, "F75": -0.17, "H76": -0.09}, "gap_eV": {"r²SCAN+rVV10": 1.39, "HSE06-D3(BJ)": 1.82}, "dipole_e_Å": 0.08}]}, "structures": {"about": "Positions in Å of the reacting groups and the atoms that hold them, with the vacuum along +z. The minima and saddles are r²SCAN+rVV10's. The slab is periodic in its plane, so two bonded atoms may be printed a cell apart.", "the path's start": "Si28 1.93 5.55 11.42; Si37 5.76 5.54 13.77; Si43 1.95 5.52 13.77; Si45 3.85 2.21 13.75; Si46 3.87 4.40 14.59; Si47 1.92 7.76 14.47; Si52 0.01 4.44 14.52; N72 3.98 4.28 16.30; F75 3.65 7.03 17.57; H76 2.99 7.36 17.00", "the saddle": "Si28 1.96 5.54 11.43; Si37 5.79 5.54 13.80; Si43 1.85 5.56 13.79; Si45 3.80 2.29 13.72; Si46 4.02 4.39 14.85; Si47 1.83 7.83 14.50; Si52 -0.03 4.42 14.56; N72 4.07 3.67 16.40; F75 3.84 6.07 15.98; H76 2.98 5.85 15.00", "the path's end": "Si28 1.85 5.59 11.29; Si37 5.82 5.50 13.88; Si43 1.86 5.57 13.59; Si45 3.91 2.19 13.90; Si46 4.42 4.10 15.21; Si47 1.98 7.71 14.49; Si52 0.06 4.41 14.49; N72 5.20 3.53 16.62; F75 3.25 4.93 15.98; H76 3.14 4.80 13.67"}, "run_times": ["relaxations with the learned potential PET-MAD and D3(BJ) (74 atoms): 50 s on 8 vCPUs (Intel Xeon).", "search for the step's paths with the learned potential PET-MAD and D3(BJ) (76 atoms): 1,261 s on 16 vCPUs (AMD EPYC).", "starts for a second search with the learned potential PET-MAD and D3(BJ) (76 atoms): 267 s on 8 vCPUs (AMD EPYC).", "searches for saddles and their ends with a learned potential, and not DFT (76 atoms): 18 s on one shared H100.", "single points on a second search's paths with the learned potential PET-MAD and D3(BJ) (76 atoms): 41 s on 4 vCPUs (AMD EPYC).", "search for the lowest product with the learned potential PET-MAD and D3(BJ) (76 atoms): 158 s on 16 vCPUs (AMD EPYC).", "first guesses at the step's saddles with the learned potential PET-MAD and D3(BJ) (76 atoms): 162 s on 16 vCPUs (AMD EPYC).", "relaxations with a learned potential, and not DFT (76 atoms): 28 s on one shared H100.", "checks of the proposed structures with the learned potential PET-MAD and D3(BJ) (76 atoms): 16 s on 8 vCPUs (Intel Xeon).", "search for adsorbed complexes with the learned potential PET-MAD and D3(BJ) (76 atoms): 217 s on 16 vCPUs (AMD EPYC).", "single points of a molecule or a capped cluster in HSE06-D3(BJ), ωB97M-V, r²SCAN+rVV10, in a triple-zeta basis, in PySCF, 5 runs (2 to 27 atoms): 10 to 409 s each on 8 vCPUs (AMD EPYC, Intel Xeon).", "CCSD(T) of a molecule or a capped cluster in a triple-zeta basis, with MP2 in a quadruple-zeta one, in PySCF, 4 runs (25 to 27 atoms): 762 to 1,710 s each on 16 vCPUs (AMD EPYC).", "CCSD(T) of a molecule or a capped cluster in a triple-zeta basis, with MP2 in a quadruple-zeta one, in PySCF (2 atoms): 10 s on 8 vCPUs (AMD EPYC)."]}